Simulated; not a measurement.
{"formula": "Mn3Ge", "space_group": "Pm-3m", "property": "dilute substitutional solute", "of": {"solute": "Sc"}, "method": {"name": "r²SCAN supercell, relaxed in a fixed cell and corrected for its strain", "program": "dft", "known_error": "In pure non-magnetic metals, plain r²SCAN missed 22 measured heats of solution by 0.13 eV on average and up to 0.5, 32 changes of volume by 0.6 Å³ and up to 3.8, with transition metals' the worst, and 18 bindings with a vacancy by 0.07 eV and up to 0.2, and all three heats at saturation were 0.3 to 0.7 eV too high; no compound was checked; no magnet was checked in this functional."}, "notes": ["One atom of Sc took the place of one of Mn or Ge in an antiferromagnetic supercell of 64 atoms that repeats every 10.7 Å, and the atoms were relaxed in the fixed cell. Each of three unlike sites was calculated.", "The remaining notes are on the crystal's structure and ground state.", "A real form can lie above another if it is made at high pressure or temperature. DFT can also misrank two forms, as r²SCAN puts rutile above anatase, and hcp Co above bcc.", "A non-collinear magnetic order, of which none was calculated, may be lower.", "r²SCAN can give a metal moments that are too large, or that the real one lacks, and can choose the wrong order.", "r²SCAN's large moments on Mn made several metals' volumes over 5% too large in our tests."], "caution": "The crystal's structure or ground state is in some doubt; see the notes after the results.", "values": {"replaces": "Mn", "heat_of_solution_from_its_element_eV": -0.24, "chemical_potential_of_the_replaced_atom_for_that_heat_from_its_element_eV": -0.05, "heat_of_solution_at_saturation_eV": 1.28, "change_of_volume_Å3_per_solute_atom": 11.5, "solute_moment_μB": 0.2}, "structure": {"cell": {"a": 3.809}, "sites": [["Mn", "3c", 0, 0.5, 0.5], ["Ge", "1a", 0, 0, 0]], "relaxed_in": "r²SCAN", "starting_structure": "a calculated one from the Materials Project"}, "ground_state": {"method": "r²SCAN", "program": "dft", "energy_above_hull_meV_per_atom": 21, "magnetic_order": "antiferromagnetic"}, "notes_on_the_results": {"notes": ["Its heat of solution on Mn is −0.24 eV, counted from hcp Sc (space group P6_3/mmc, ferromagnetic in r²SCAN, unlike the real metal; the moments lower that metal by about 40 meV per Sc atom), so dissolving it gives off heat. By these energies the host lies above a mixture of other phases, and so can't grow in equilibrium. The conditions that those would set stand in for its growth, with a chemical potential, counted from the element at 0 K, of −0.05 eV for Mn. The heat would be 0.23 eV on Mn and 0.79 eV on Ge. At saturation the heat on Mn is 1.28 eV, with chemical potentials, counted from the elements at 0 K, of −1.52 eV for Sc and −0.05 eV for Mn, in equilibrium with solid Mn₄Ge from our own calculations, solid Mn₅Ge₂ from the Materials Project and solid ScMnGe from the Materials Project. That heat depends on how stable solid Mn₄Ge really is, for which only a predicted structure was used. The higher the heat at saturation, the less dissolves. The host lies 21 meV per atom above its competing phases of other formulas, and is taken as level with them for the chemical potentials, which is a convention: setting them by the host and some of those phases could move a heat by many times that much.", "With the Sc on Mn, relaxing moves the nearest atoms: 4 Ge by 0.08 Å outwards on average; 8 Mn by 0.05 Å outwards on average. The Sc ends 0.03 Å off the site, and as nearest neighbours has 4 Ge at 2.72 to 2.80 Å and 8 Mn at 2.73 to 2.76 Å. By the cell's stress and the host's bulk modulus, each atom of Sc would swell the crystal by 11.5 Å³, or 83% of a mean atom's volume. For the fixed cell's strain, 0.03 eV has been taken off its energy there. For a large misfit, larger cells changed the heats by up to 0.2 eV in our three tests, and may change them by more. The Sc has a moment of 0.23 μB. A real solute's may fluctuate or be screened, which this calculation can't show, and its size and heat depend on it. The cell has a net moment of 3.14 μB, along the solute's.", "On Mn the Sc would change the volume by +11.4 Å³, has a moment of 0.12 μB, and has 8 Mn at 2.73 Å and 4 Ge at 2.78 Å. On Ge it would change the volume by +10.0 Å³, has a moment of 0.22 μB, and has 12 Mn at 2.68 to 2.80 Å.", "No site between the atoms was calculated. Each cell was relaxed again after the Sc had been pushed 0.3 Å off its place, so that no symmetry could hold it. That gained no more than 0.02 eV. A lower form may still have been missed. Zero-point motion and the entropy of vibrations are left out.", "The remaining notes are on the crystal's structure and ground state.", "Another structure of this formula, one from our own calculations in space group I4/mmm, lies 15 meV per atom below the crystal.", "In its magnetic order, a distortion strains the crystal by up to 1.4% and shifts atoms by up to 0.07 Å, which is averaged out in the structure that is given."]}, "run_times": {"this_property": ["Choice of a supercell: 3 s on 16 vCPUs (AMD EPYC).", "r²SCAN single point, 12 runs (spin-polarised): from 14 s (8 atoms, 1,536 k-points) to 7.3 min (64 atoms, 192 k-points) on 16 vCPUs (AMD EPYC), summing to 24 min.", "r²SCAN relaxation in a fixed cell, 9 runs (64 atoms, 16 k-points, spin-polarised): from 70 s (5 steps) to 4.7 min (6 steps) on 16 vCPUs (AMD EPYC), summing to 24 min.", "Together these used 13 vCPU-hours.", "Its runs, timed or not, include those on the perfect crystal, but not any shared ones behind its elements' energies and its competing phases."]}}